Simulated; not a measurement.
{"formula": "ThAu2In", "space_group": "Fm-3m", "property": "surface energy and work function", "of": {"face": "(1 0 0)", "terminations": ["ThIn, with 2 Au at 1.79 Å beneath it as cut", "2 Au, with ThIn at 1.79 Å beneath it as cut"]}, "method": {"name": "r²SCAN on a slab", "program": "dft", "known_error": "In our r²SCAN tests, work functions were 0.2 eV too low on average and up to 0.7 (37 faces of 16 crystals), and five elements' mean surface energies within 21% of measurement; compounds' are untested."}, "notes": ["The surface stress is rough: in our test on one face of a metal, it went from 0.8 to 1.9 N/m with the mesh and the thickness.", "The cut breaks 15.7 Au–In (3.09 Å), 15.7 Th–Au (3.09 Å), 7.8 Au–Au (3.57 Å) and 7.8 Th–In (3.57 Å) bonds per nm², for the two new faces together.", "The slab's two sides differ, so its energy and stress are their means, and any pair of numbers is in the order of the terminations.", "The slab is bare and stoichiometric. A learned potential (PET-OMat) chose its cut and starting positions, from which r²SCAN relaxed it, with its middle held. A reconstruction may have been missed, and no other thickness was tried.", "The values leave out spin–orbit coupling."], "values": {"mean_surface_energy_J_per_m2": 1.23, "work_function_eV": [3.29, 4.46], "mean_tensile_surface_stress_averaged_over_directions_N_per_m": 1.0, "outer_atoms_move_out_from_slab_middle_A": [{"Th": -0.16, "In": 0.01}, {"Au": -0.15}]}, "structure": {"cell": {"a": 7.145}, "sites": [["Th", "4a", 0, 0, 0], ["Au", "8c", 0.25, 0.25, 0.25], ["In", "4b", 0.5, 0.5, 0.5]], "relaxed_in": "r²SCAN", "starting_structure": "a measured one from the Crystallography Open Database", "slab": {"atoms": 16, "thickness_A": 14.3, "surface_cell": {"a": 5.05, "b": 5.05, "gamma": 90.0}}}, "ground_state": {"method": "r²SCAN", "program": "dft", "energy_above_hull_meV_per_atom": 0, "magnetic_order": "none"}, "notes_on_the_results": {"notes": ["Another cut of this face gives 1.2 J/m²."]}, "run_times": {"this_property": ["The learned potential PET-OMat, first guess at the structure, which DFT may not use (4 atoms): 8 s on 4 vCPUs (AMD EPYC).", "The learned potential PET-OMat, screening and relaxations of candidate slabs, 3 runs (at most 112 atoms): from 26 s (1 face) to 83 s (8 faces) on 16 vCPUs, summing to 2.3 min.", "r²SCAN relaxation in a fixed cell (24 atoms, 48 k-points, cell with vacuum, 7 steps): 5 s on one H100 GPU.", "r²SCAN relaxation in a fixed cell, 4 runs (cell with vacuum): from 19 s (16 atoms, 64 k-points, 5 steps) to 63 s (32 atoms, 40 k-points, 7 steps) on 16 vCPUs (AMD EPYC), summing to 2.1 min.", "r²SCAN single point, 5 runs: from 31 s (4 atoms, 1,936 k-points) to 3.3 min (24 atoms, 88 k-points, cell with vacuum) on 4 vCPUs (Intel Xeon), summing to 6.8 min.", "r²SCAN single point, 4 runs: from 15 s (16 atoms, 121 k-points, cell with vacuum) to 35 s (32 atoms, 77 k-points, cell with vacuum) on 16 vCPUs (AMD EPYC), summing to 95 s.", "Together these used 2.1 vCPU-hours and 5 s of an H100.", "These runs were for 5 cuts of its faces together."]}}